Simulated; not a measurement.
{"formula": "C12H11FeNO5S", "space_group": "P-1", "property": "Mössbauer parameters", "of": {"nucleus": "57Fe"}, "method": {"name": "r²SCAN+rVV10", "program": "dft", "known_error": "In our tests its isomer shifts missed 37 measured ones by 0.07 mm/s on average, and its splittings were typically a quarter off, but far more in FeSi, FeP and FeSe and where d orbitals are nearly degenerate."}, "notes": ["The parameters are for atoms at rest. Velocities are for the γ ray of 14.41 keV. The splitting has the sign of eQVzz, for the excited level's tabulated quadrupole moment Q of +160 mb (Stone, IAEA, INDC(NDS)-0833, 2021).", "The isomer shift is against α-iron, at room temperature, from the density at the nucleus by a straight line that is fitted to the measured shifts of 37 sites.", "The remaining notes are on the crystal's structure and ground state.", "In a crystal of molecules, the gap in r²SCAN+rVV10 was typically 35 to 45% narrower than by G₀W₀ in our tests."], "values": {"sites": {"Fe": {"isomer_shift_mm_per_s": -0.14, "quadrupole_splitting_mm_per_s": -0.55, "Vzz_1e21_V_per_m2": -3.05, "asymmetry": 0.69, "Vzz_axis": "at 19° to its shortest bond (to C)"}}}, "structure": {"cell": {"a": 7.618, "b": 8.025, "c": 10.784, "alpha": 99.23, "beta": 104.4, "gamma": 93.67}, "sites": [["N", "2i", 0.0671, 0.2401, 0.3553], ["H", "2i", 0.0773, 0.6277, 0.9273], ["H", "2i", 0.1284, 0.6691, 0.3506], ["H", "2i", 0.1788, 0.227, 0.6737], ["H", "2i", 0.2509, 0.5749, 0.8021], ["H", "2i", 0.3054, 0.6264, 0.5687], ["H", "2i", 0.3118, 0.7971, 0.8318], ["H", "2i", 0.3751, 0.0539, 0.5188], ["H", "2i", 0.3657, 0.7734, 0.0694], ["H", "2i", 0.4581, 0.2634, 0.5236], ["H", "2i", 0.4514, 0.3523, 0.905], ["H", "2i", 0.484, 0.7556, 0.2302], ["Fe", "2i", 0.1668, 0.178, 0.206], ["C", "2i", 0.0784, 0.9647, 0.1798], ["C", "2i", 0.0729, 0.6964, 0.4339], ["C", "2i", 0.0988, 0.2476, 0.5803], ["C", "2i", 0.0989, 0.7074, 0.6603], ["C", "2i", 0.1674, 0.219, 0.4721], ["C", "2i", 0.1724, 0.672, 0.5548], ["C", "2i", 0.1965, 0.6973, 0.7973], ["C", "2i", 0.2645, 0.1306, 0.0754], ["C", "2i", 0.3047, 0.5322, 0.1188], ["C", "2i", 0.3486, 0.1626, 0.4695], ["C", "2i", 0.3683, 0.1199, 0.3295], ["C", "2i", 0.4323, 0.6878, 0.1304], ["O", "2i", 0.0409, 0.8208, 0.1672], ["O", "2i", 0.0749, 0.7219, 0.879], ["O", "2i", 0.1888, 0.4728, 0.0167], ["O", "2i", 0.3315, 0.0932, -0.0078], ["O", "2i", 0.5049, 0.0613, 0.312], ["S", "2i", 0.341, 0.4417, 0.2587]], "relaxed_in": "r²SCAN+rVV10", "starting_structure": "a measured one from the Crystallography Open Database"}, "ground_state": {"method": "r²SCAN+rVV10", "program": "dft", "energy_above_hull_meV_per_atom": 250, "magnetic_order": "none"}, "notes_on_the_results": {"notes": ["By Löwdin's projections, Fe's d orbitals hold 6.80 electrons, and dxy + dx²−y² − (dxz + dyz)/2 − dz² is +0.09, with z along the axis of Vzz. These counts move charge from anions to cations, so they compare only between sites with like neighbours, and to about 0.03 electron. A positive imbalance makes Vzz more positive, but uneven p orbitals, which aren't counted, often outweigh it.", "The remaining notes are on the crystal's structure and ground state.", "Its volume ends 5% smaller than in the measured structure from which it began. The calculation leaves out thermal and zero-point expansion."]}, "run_times": {"this_property": ["r²SCAN+rVV10 single point with electric field gradients (62 atoms, 72 k-points): 33 s on 16 vCPUs (AMD EPYC).", "r²SCAN+rVV10 single point (62 atoms, 72 k-points): 56 s on 16 vCPUs (AMD EPYC).", "Together these used 24 vCPU-minutes."]}}